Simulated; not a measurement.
{"formula": "HfVBr6", "space_group": "P-31m", "property": "lattice thermal conductivity", "of": {"temperature_K": 600}, "method": {"name": "the phonons' Boltzmann equation with three-phonon, four-phonon and isotope scattering but none by spins, and wave-like tunnelling between branches, on forces from r²SCAN+U+rVV10", "program": "The DFT code, phono3py 4.13 and FourPhonon 1.3, with our own scripts for the force constants", "known_error": "In our test of r²SCAN+rVV10 near 300 K on 14 crystals of layers or chains, and none of molecules, it was typically a factor of 1.4 from the measured value, and mostly too high. None of those was a metal or a magnet, or held hydrogen."}, "notes": ["The crystal is taken as perfectly ordered, and any mixing of its elements on one kind of site, as in a solid solution, would usually lower the conductivity, and greatly if their masses differ widely.", "The conductivity is a mean over directions, for the perfect lattice as it is at 0 K, whether or not that survives to this temperature.", "The force constants were fitted to the forces in 54 randomly displaced supercells, with Born charges found by perturbation theory with PBEsol+U, on the crystal as relaxed in that, with a U of 2.4 eV on V.", "Across weak bonds the value is the least sure: in three layered crystals, other random supercells moved it by 11 to 24%, and the ratio of the best direction to the worst by up to 37%.", "The forces are those of the antiferromagnetic state that was calculated, at 0 K. Heat that the spins carry is left out, and so is their scattering of phonons. That scattering would lower the lattice's part, above all where the spins are disordered. In our test at 300 K, MnF₂, MnO and MnTe, and NiO and Fe₂O₃ with a U, came out at 0.7 to 1.4 times their measured conductivities, but Cr₂O₃ at 3.4 times.", "The strongest bonds set the cubic forces' share, which says little of a loosely held atom.", "The carriers' medians are weighted by the heat that each mode carries, and that of the free path needn't be the product of the other two. These medians follow whichever modes still carry the heat, so more scattering can raise them.", "The carriers' speed along a direction is only its part that way, and the figures that name no direction are of the mean.", "Branches are counted from the lowest at each wavevector.", "The phonons' mesh has 1,331 wavevectors, and a listed mode's share of the heat is that of all its equivalent wavevectors together. The modes nearest Γ also stand for the longer waves that the mesh misses, so their shares, and those of the lowest frequencies, depend on the mesh. The four-phonon rates are sampled at random, so the lifetime and share of a mode that is scattered mostly that way can be far off.", "Tunnelling between branches is in the conductivity, and is left out of the shares of the heat and of the medians.", "The heat capacity and the diffusivity too are the vibrations' alone.", "Wavevectors q are in the reciprocal axes of the conventional cell.", "The values leave out spin–orbit coupling.", "The remaining notes are on the crystal's structure and ground state.", "In our tests on five chlorides and bromides, the gap in r²SCAN with a U was up to 1.5 eV too narrow.", "r²SCAN+U+rVV10 can choose the wrong magnetic order, or give one to a crystal that really has none."], "caution": "Some of these results are doubtful; see the notes after them.", "values": {"conductivity_W_per_m_K": 1.1, "conductivity_by_axis_W_per_m_K": {"a": 0.29, "b": 0.29, "c": 2.8}, "isotopically_pure_conductivity_W_per_m_K": 1.1, "conductivity_in_100_nm_grains_W_per_m_K": 0.95, "conductivity_by_axis_within_one_100_nm_grain_W_per_m_K": {"a": 0.26, "b": 0.26, "c": 2.3}, "frequency_below_which_heat_is_carried_in_100_nm_grains_cm-1": {"50%": 36, "90%": 99}, "percent_of_heat_by_the_lowest_three_branches_in_100_nm_grains": 58, "lattice_thermal_diffusivity_mm2_per_s": 0.83, "isochoric_heat_capacity_MJ_per_m3_K": 1.37, "heat_carriers": {"median_free_path_nm": 13, "median_speed_km_per_s": 2.5, "median_lifetime_ps": 4.8, "percent_of_heat_capacity_that_carries_half_the_heat": 1.6}, "heat_carriers_along_the_best_direction": {"median_speed_km_per_s": 2.6, "median_lifetime_ps": 4.7, "percent_of_heat_capacity_that_carries_half_the_heat": 1.2}, "heat_carriers_along_the_worst_direction": {"median_speed_km_per_s": 0.8, "median_lifetime_ps": 5.0, "percent_of_heat_capacity_that_carries_half_the_heat": 0.68}, "frequency_below_which_heat_is_carried_cm-1": {"50%": 34, "90%": 74}, "percent_of_heat_by_frequency_cm-1": {"0 to 20": 24, "20 to 40": 36, "40 to 60": 18, "60 to 80": 12, "80 to 100": 1, "100 to 120": 2, "120 to 140": 0, "140 to 160": 0, "160 to 180": 1, "over 180": 5}, "percent_of_heat_by_branch": {"1": 20, "2": 15, "3": 29, "4": 13, "5": 2, "6": 4, "7 to 24": 18}, "modes_that_carry_the_most_heat": [{"branch": 3, "at": "q = (1/11, 0, 1/11)", "equivalent_wavevectors": 12, "frequency_cm-1": 18, "speed_km_per_s": 3.4, "lifetime_ps": 29, "percent_of_heat": 7.9}, {"branch": 3, "at": "q = (1/11, 0, 2/11)", "equivalent_wavevectors": 12, "frequency_cm-1": 34, "speed_km_per_s": 3.4, "lifetime_ps": 20, "percent_of_heat": 4.5}, {"branch": 3, "at": "q = (0, 0, 1/11)", "equivalent_wavevectors": 2, "frequency_cm-1": 17, "speed_km_per_s": 3.6, "lifetime_ps": 32, "percent_of_heat": 1.8}, {"branch": 2, "at": "q = (2/11, 1/11, 1/11)", "equivalent_wavevectors": 12, "frequency_cm-1": 20, "speed_km_per_s": 2.8, "lifetime_ps": 14, "percent_of_heat": 1.8}, {"branch": 2, "at": "q = (3/11, −1/11, 1/11)", "equivalent_wavevectors": 12, "frequency_cm-1": 20, "speed_km_per_s": 2.9, "lifetime_ps": 13, "percent_of_heat": 1.7}, {"branch": 2, "at": "q = (2/11, 0, 1/11)", "equivalent_wavevectors": 12, "frequency_cm-1": 18, "speed_km_per_s": 2.8, "lifetime_ps": 11, "percent_of_heat": 1.5}, {"branch": 3, "at": "q = (1/11, 1/11, 2/11)", "equivalent_wavevectors": 6, "frequency_cm-1": 35, "speed_km_per_s": 3.3, "lifetime_ps": 15, "percent_of_heat": 1.4}, {"branch": 1, "at": "q = (4/11, 2/11, 1/11)", "equivalent_wavevectors": 12, "frequency_cm-1": 23, "speed_km_per_s": 2.5, "lifetime_ps": 11, "percent_of_heat": 1.1}], "heat_capacity_weighted_anharmonic_linewidth_percent_of_frequency": 5.6, "that_linewidth_without_four_phonon_scattering_percent": 3.3, "cubic_forces_at_classical_thermal_displacements_percent_of_harmonic": 28, "four_phonon_percent_of_heat_carrying_phonons_scattering": 36, "tunnelling_percent_of_conductivity": 8}, "structure": {"cell": {"a": 6.594, "c": 6.38}, "sites": [["Hf", "1a", 0, 0, 0], ["V", "1b", 0, 0, 0.5], ["Br", "6k", 0.3157, 0, 0.2478]], "relaxed_in": "r²SCAN+U+rVV10 (U = 1 eV on V)", "starting_structure": "a calculated one, made by putting other elements into a structure from the Materials Project or the Crystallography Open Database and relaxing it with the learned potential PET-OMat"}, "ground_state": {"method": "r²SCAN+U+rVV10", "program": "dft", "energy_above_hull_meV_per_atom": 14, "magnetic_order": "antiferromagnetic"}, "notes_on_the_results": {"notes": ["The conductivity would be 72% higher without four-phonon scattering, and 1% higher in the relaxation-time approximation. The rise without four-phonon scattering is more than those collisions' share suggests, partly since it rests on modes with little other scattering, which are sampled coarsely.", "Our own correction for the longest sound waves, which phono3py's mesh samples poorly, gives 5% of the conductivity.", "The grains' walls are taken to scatter every phonon. The conductivity in grains includes 0.09 W/(m K) of tunnelling, which was calculated again with the walls' scattering added to the modes' widths. The values by axis within one grain include tunnelling.", "Tunnelling isn't calculated again for the mean values without four-phonon scattering and with one isotope of each element, but is held at 0.09 W/(m K).", "By the fitted force constants, the lowest optical mode at Γ is 50 cm⁻¹, moving the atoms mostly perpendicular to c, with 100% of its kinetic energy on Br; and the lowest mode of the waves that double the cell, at M, is 15 cm⁻¹, moving the atoms mostly along c, with 67% of its kinetic energy on Br and 26% on Hf. Under 40 cm⁻¹ the fit can be off by tens of cm⁻¹, and can hide a weak instability. A mode can be low because its atoms are heavy, so these shares needn't show which atom is held most loosely.", "At 600 K its phonons are strongly damped. Heat then also shifts their frequencies, which is left out, and can change the value by a third or more.", "A separate calculation of its harmonic spectrum, by frozen waves, found no imaginary mode at its own wavevectors."]}, "run_times": {"this_property": ["Drawing of randomly displaced supercells: 1 s on 4 vCPUs (AMD EPYC).", "r²SCAN+U+rVV10 single point, 58 runs (spin-polarised): from 10 s (48 atoms, 2 k-points) to 76 s (80 atoms, 4 k-points) on 16 vCPUs, summing to 31 min.", "PBEsol+U single point (16 atoms, 32 k-points, spin-polarised): 24 s on 4 vCPUs (Intel Xeon).", "PBEsol+U relaxation, 2 runs (16 atoms, spin-polarised): 11 s (75 k-points, 2 steps) and 14 s (32 k-points, 7 steps) on 16 vCPUs (Intel Xeon).", "PBEsol+U single point with band energies, 2 runs (16 atoms, 75 k-points, spin-polarised): 14 s (bands at 18 k-points) and 17 s (bands at 26 k-points) on 16 vCPUs (Intel Xeon).", "PBEsol+U DFPT permittivity and Born charges with their ground state (16 atoms, 48 k-points, further k-points of its own for the field's response, spin-polarised): 2.9 min on 16 vCPUs (Intel Xeon).", "phono3py and FourPhonon, phonon Boltzmann transport with three-phonon scattering and randomly sampled four-phonon processes, after a fit of force constants to given forces (8 atoms, 1,331 three-phonon q-points): 4.2 min on 16 vCPUs (AMD EPYC).", "Together these used 11 vCPU-hours."]}}